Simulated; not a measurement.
{"formula": "Ti(H2PO4)(PO4)", "space_group": "P2_1/c", "property": "orbital make-up of the electronic states", "method": {"name": "r²SCAN+rVV10, with Löwdin's projections of the states", "program": "our DFT code", "known_error": "In our tests on 61 crystals, our DFT code and VASP agreed within 0.05 eV on a centre and 1 point on a share nine times in ten, but another choice of orbitals often changes a share by 10 to 60% of itself, and typically moves a centre by 0.1 eV, or by 0.3 for an early metal's d and 0.7 for a metal's p."}, "notes": ["Our DFT code projects the states on free atoms' orbitals, made orthogonal by Löwdin's method, and our own script averages over energy, so counts and shares are approximate.", "A shell's centre is the mean energy of the middle 80% of its filled states, over all its element's atoms, and its marks are the means around their 10% and 90% points. Its count includes its share of the bonds, so a formally empty shell has one too.", "What a shell has below the lowest energy that is counted, as in the 2s bands of N, O and F, is left out, so its count can be short.", "Energies are from the valence-band top, and states are counted down to −12 eV. A shell may have gaps between its marks, so its centre is a mean and needn't be a level. Weight in a distant band can pull a mark far out, and the centre too.", "The shares of the highest filled and the lowest empty state are means over any states that are degenerate with them. Those within 0.3 eV can differ, since a flatter band nearby can outweigh that state.", "The rest of the states lies in shells that aren't named, such as most elements' outer s, or in no orbital, as between the atoms. Most metals' empty p shells aren't projected on, so their neighbours' counts and shares take in part of that weight.", "The remaining notes are on the crystal's structure and ground state.", "In a wide-gap oxide of Ti, V, Nb, Ta, Mo or W, the gap in r²SCAN+rVV10 is typically 0 to 15% below the measured edge of absorption, by our tests."], "values": {"filled_shells": {"Ti 3d": {"electrons_per_atom": 1.9, "centre_eV": -3.95, "lower_mark_eV": -7.0, "upper_mark_eV": -1.4}, "H 1s": {"electrons_per_atom": 0.3, "centre_eV": -7.94, "lower_mark_eV": -9.5, "upper_mark_eV": -4.3}, "P 3p": {"electrons_per_atom": 1.1, "centre_eV": -5.45, "lower_mark_eV": -7.9, "upper_mark_eV": -2.5}, "O 2p": {"electrons_per_atom": 5.0, "centre_eV": -3.15, "lower_mark_eV": -7.1, "upper_mark_eV": -0.8}}, "shares_within_0.3_eV_of_the_valence_band_top_percent": {"O 2p": 98, "Ti 3d": 1, "the rest": 1}, "shares_within_0.3_eV_of_the_conduction_band_bottom_percent": {"Ti 3d": 82, "O 2p": 11, "P 3p": 3, "the rest": 4}, "shares_of_the_highest_filled_state_percent": {"O 2p": 99, "the rest": 1}, "shares_of_the_lowest_empty_state_percent": {"Ti 3d": 84, "O 2p": 8, "P 3p": 4, "the rest": 3}}, "structure": {"cell": {"a": 5.148, "b": 6.302, "c": 18.375, "beta": 89.25}, "sites": [["Ti", "4e", 0.2386, 0.2245, 0.1679], ["H", "4e", 0.1649, 0.6928, 0.0571], ["H", "4e", 0.379, 0.1458, 0.4417], ["P", "4e", 0.2362, 0.6782, 0.9394], ["P", "4e", 0.2761, 0.7728, 0.7147], ["O", "4e", 0.0292, 0.2637, 0.5772], ["O", "4e", 0.0713, 0.7718, 0.7758], ["O", "4e", 0.2196, 0.0698, 0.4289], ["O", "4e", 0.2416, 0.5784, 0.6658], ["O", "4e", 0.2457, 0.5337, 0.1655], ["O", "4e", 0.304, 0.7216, 0.0218], ["O", "4e", 0.4527, 0.2714, 0.7519], ["O", "4e", 0.4582, 0.7256, 0.3973]], "relaxed_in": "r²SCAN+rVV10", "starting_structure": "a calculated one from the Materials Project"}, "ground_state": {"method": "r²SCAN+rVV10", "program": "our DFT code", "energy_above_hull_meV_per_atom": 9, "magnetic_order": "none"}, "run_times": {"this_property": ["Our DFT code, r²SCAN+rVV10 single point with density of states (52 atoms, 60 k-points, 297-point k-mesh for the density of states): 2.1 min on 16 vCPUs (AMD EPYC)."]}}